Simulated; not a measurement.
{"formula": "Pt2AuB", "space_group": "R3m", "property": "Bader charges", "method": {"name": "r²SCAN, with Bader's analysis of the density", "program": "our DFT code", "known_error": "In our tests on over 100 crystals, our DFT code's and VASP's mean charges of an element differed by 0.01 e in the median, and by about 0.3 e at most, in perchlorates, where our DFT code's match a calculation with all the electrons."}, "notes": ["A Bader charge is not an oxidation state: in a salt it's usually smaller, and in an alloy it also counts how the atoms share the space.", "Our own script averages the atoms' charges, and gives any maximum of the density on a bond between two like atoms of a non-metal or metalloid to those atoms.", "Electrons between the atoms, as in an electride, count as an atom's unless the density has a maximum there.", "The values leave out spin–orbit coupling."], "values": {"mean_charges_e": {"Pt": -0.19, "Au": -0.09, "B": 0.47}, "mean_basin_volumes_Å3": {"Pt": 16.6, "Au": 19.1, "B": 5.6}}, "structure": {"cell": {"a": 3.22, "c": 19.357}, "sites": [["Pt", "3a", 0, 0, 0], ["Pt", "3a", 0, 0, 0.2203], ["Au", "3a", 0, 0, 0.4435], ["B", "3a", 0, 0, 0.6114]], "relaxed_in": "r²SCAN", "starting_structure": "a calculated one from the Alexandria database"}, "ground_state": {"method": "r²SCAN", "program": "our DFT code", "energy_above_hull_meV_per_atom": 100, "magnetic_order": "none"}, "run_times": {"this_property": ["Our DFT code, r²SCAN single point with Bader charges (4 atoms, 4,096 k-points): 61 s on 4 vCPUs (Intel Xeon)."]}}